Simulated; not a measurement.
{"formula": "CsPbTbCl6", "space_group": "P312", "property": "band gap", "method": {"name": "HSE06, without phonons or spin–orbit coupling, but for the values that name the coupling", "program": "Our DFT code (and our DFT code for the ground state's spin–orbit coupling)", "known_error": "In our tests on ten halides of Tl or Pb, HSE06 without spin–orbit coupling missed the measured gap by 0.3 eV on average, either way."}, "notes": ["HSE06's band edges were sought on its k-mesh, at points where the ground state's bands lie at or near their edges, and where its own levels pointed to a narrower gap. So a place that symmetry doesn't fix is usually taken from those bands, and is only rough.", "Real 4f levels can lie within the gap, and absorb light below it.", "In our tests on five halides of Tl or Pb, HSE06's gap with the coupling was 0.4 to 1.0 eV narrower than the measured one.", "Coordinates of k are in the reciprocal axes of the conventional cell.", "The remaining notes are on the crystal's structure and ground state.", "Tb is calculated as trivalent, with its 4f electrons held in the core, so their moment and levels are left out. Its PAW file is pslibrary's, regenerated with an added f projector that was set by agreement with VASP."], "structure": {"cell": {"a": 7.333, "c": 7.074}, "sites": [["Cs", "1a", 0, 0, 0], ["Pb", "1d", "1/3", "2/3", 0.5], ["Tb", "1f", "2/3", "1/3", 0.5], ["Cl", "6l", 0.3926, 0.0232, 0.7197]], "relaxed_in": "r²SCAN+rVV10", "starting_structure": "a calculated one from the Alexandria database"}, "values": {"band_gap_eV": 5.59, "gap_type": "indirect", "valence_top_at": "near k = (0.33, 0.33, 0.36)", "conduction_bottom_at": "A", "least_direct_gap_eV": 5.63, "least_direct_gap_at": "near k = (0.33, 0.33, 0.25)", "band_gap_with_spin_orbit_eV": 4.61, "least_direct_gap_with_spin_orbit_eV": 4.63}, "ground_state": {"method": "r²SCAN+rVV10", "program": "Our DFT code, and our DFT code for spin–orbit coupling", "energy_above_hull_meV_per_atom": 62, "band_gap_eV": 5.0, "band_gap_with_spin_orbit_eV": 4.01, "magnetic_order_without_4f_moments": "none"}, "notes_on_the_results": {"notes": ["The gap with spin–orbit coupling is HSE06's, less the 0.98 eV that the coupling takes from the gap in r²SCAN+rVV10 on this structure. That is only an estimate. The least direct gap with it is estimated in the same way. HSE06 itself wasn't run with the coupling, which the build that ran it can't add with 4f electrons in the core.", "The remaining notes are on the crystal's structure and ground state.", "The earlier builds can't add it with PAW files that hold 4f electrons in the core. The two runs' gaps are 4.01 eV with the coupling and 4.99 eV without it, and the gap that is given adds that change to the ground state's own."]}, "run_times": {"this_property": ["Our DFT code, HSE06 single point with band energies (9 atoms, 3×3×3 k-mesh, bands at 6 k-points): 2.0 min on 16 vCPUs (Intel Xeon)."]}}